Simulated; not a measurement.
{"formula": "GdB6", "space_group": "Pm-3m", "property": "magnetic moments under pressure", "method": {"name": "r²SCAN, from cells of slightly less and more volume with the shape and atoms relaxed, at 0 K", "program": "dft", "known_error": "In our tests of r²SCAN on three strongly magnetic metals, the net moment's fall with pressure was within 12% of the measured one in two of them, but three times too small in YFe₂, and in 29 crystals whose d ln m/d ln V was 1 or more, another meta-GGA found no magnetic order in half, and typically differed by a factor of two in the rest."}, "notes": ["The remaining notes are on the crystal's structure and ground state.", "r²SCAN can choose the wrong magnetic order in a metal."], "structure": {"cell": {"a": 4.1}, "sites": [["Gd", "1a", 0, 0, 0], ["B", "6f", 0.1991, 0.5, 0.5]], "relaxed_in": "r²SCAN", "starting_structure": "a measured one from the Crystallography Open Database"}, "values": {"log_moment_slope_with_log_volume": 0.02, "hydrostatic_bulk_modulus_GPa": 178}, "measured": ["Measured: bulk modulus 190 GPa (single crystal, 298 K, X-ray compression)."], "ground_state": {"method": "r²SCAN", "program": "dft", "energy_above_hull_meV_per_atom": 0, "magnetic_order": "antiferromagnetic"}, "notes_on_the_results": {"notes": ["With 2% less and more volume (steps of 0.02 in ln V), and the shape and atoms relaxed, in the same magnetic order, the pressure changes by +3.70 and −3.44 GPa, which is a bulk modulus of 178 GPa.", "The integral of the spin density's size, which is 1.01 μB per atom, changes by −0.03% when squeezed and by +0.03% when stretched, so d ln m/d ln V is 0.02."]}, "run_times": {"this_property": ["r²SCAN relaxation in a fixed cell, 5 runs (14 atoms, 648 k-points, spin-polarised, 3 steps): 12 to 19 s each on 16 vCPUs (AMD EPYC), summing to 73 s."]}}